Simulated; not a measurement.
{"property": "XPS core-level shifts at a defect", "host": "rutile SnO₂", "formula": "SnO2", "space_group": "P4_2/mnm", "defect": "Ga on a site of Sn next to an interstitial H", "symbol": "Ga_Sn–H_i(0)", "charge": 0, "series": ["Core-level shifts of Ga in rutile SnO₂", "Core-level shifts of the host's atoms around a guest on a site of Sn next to an interstitial H in rutile SnO₂"], "method": "Every value is calculated by DFT, and not measured, in the plane-wave PAW program VASP 6.6.1. The cell has 120 sites, on a lattice from r²SCAN in our DFT code, with one mean-value k-point, a cutoff of 410 eV, a finer grid for the density than usual and the PAW files Ga_d_GW, H, O and Sn_d. The start is the lowest state of this charge in an earlier search of many sites, shapes and spins, in r²SCAN and HSE06. Its relaxation is in the meta-GGA r²SCAN, as a closed shell. That state's bonds, charges and core levels are used to choose at most three atoms, within 5.5 Å of the defect. On that structure, r²SCAN, the screened hybrid HSE06 and the GGA PBEsol give each one's binding energy as the difference of two total energies (ΔSCF), without and with a whole core hole. Its electron leaves the cell, the valence electrons relax, and the atoms and the other core electrons are held. The hole has no spin, and there is no spin–orbit coupling. Such an energy holds a constant of the PAW file, so only its shift is given, from a reference in the same supercell. Our own code aligns each cell with the perfect one by its far atoms' core levels, and takes out the potential of a charged defect's images, as Kumagai and Oba's point charges (Phys. Rev. B 89, 195205) in the crystal's calculated static permittivity. Bader charges are from critic2, with the smooth valence density summed in the whole density's basins, so they can differ from all-electron ones. The warm-ups start from neutral atoms' density, which in a charged cell draws a harmless warning from VASP's mixer (BRMIX).", "definitions": "A positive shift is to a higher binding energy. It's that between two peaks of one sample, with one Fermi level, in the limit of few defects. A defect that moves the Fermi level also moves all the peaks together, which isn't counted. A charged defect's own potential is counted, with no screening by free carriers or by a nearby defect of the other sign. The initial-state part is from the Kohn–Sham core level in the ground state, and the screening part is the rest, which is negative where the electrons screen the hole better than at the reference. The final state is the one that an SCF with a closed shell reached, and there are no satellites, widths or intensities. Few atoms lie beside a dilute defect, so a shift doesn't show that its peak could be seen. A small v is a vacancy.", "lab_check": "This method missed its lab check, whose mark was a mean miss of 25%. On 36 shifts of a host's atom with one or two known bonds changed, r²SCAN's mean miss was 0.63 eV, or 56% of the measured shifts' mean size (59% in HSE06 and 52% in PBEsol). Of the 34 that were measured at 0.3 eV or more, it gave 33 the right sign and 1 almost no shift, but it gave the smaller shift of Si–H in silicon the wrong sign. All are lines of O, C, Si, Ge or As, so no metal's line was checked, and none was measured at a lone defect in a bulk crystal. They are of the same bond at a surface, at an interface or in a film, where its strain, screening and charge differ. Our shift was too large in 13 of the 14 where our defect was charged (mostly O–H), and too small in 15 of the 22 where it was neutral. On 6 shifts between two forms of a guest, mostly in heavily doped or implanted samples, r²SCAN's mean miss was 2.55 eV (89%), with every sign right. Most of that miss is from two shifts in SiO₂ between forms of opposite charge, which it made about 2.5 times too large.", "known_error": "In our tests in r²SCAN, a cell about twice as large moved 35 shifts at 16 charged defects by a mean 0.02 eV (1.5% of their mean size) and at most 0.08, and 12 shifts at 6 neutral ones by a mean 0.04 eV (6%) and at most 0.15, at a deep defect in silicon. A cutoff of 600 eV with harder PAW files for the light elements moved 20 shifts by a mean 0.01 eV (0.7%). Like atoms' core levels in the perfect cells differ by up to 0.04 eV, and mostly by under 0.01, so a shift of under 0.1 eV means little. Searching 61 defects again, with three times the random moves, found a lower state at 7 of their 183 stable charges (4%).", "notes": ["H has no core level."], "lines": [{"line": "Ga 2p", "atom": "Ga1", "which": "the defect's own Ga", "neighbours_in_r²SCAN": "6 O at 1.89 to 2.24 Å", "Bader_charge_in_r²SCAN_e": 2.0, "against": "the line of Ga_Sn(-1) in the same crystal", "shift_eV": {"r²SCAN": 0.55, "HSE06": 0.55, "PBEsol": 0.52}, "agreement_between_methods": "The three methods agree on the sign. They span 0.03 eV, or 6% of their mean size.", "parts_in_r²SCAN_eV": {"initial_state": 0.56, "screening": -0.01}, "alignment_and_images_included_in_r²SCAN_eV": 0.33, "reference_sites_in_r²SCAN": [{"neighbours": "6 O at 2.01 Å", "Bader_charge_e": 2.02}]}, {"line": "O 1s", "atom": "O3", "which": "an O that is bonded to H, and is on or near a site of its own, 1.0 Å from the nearest part of the defect", "neighbours_in_r²SCAN": "1 H at 0.98 Å, 2 Sn at 2.17 Å and 1 Ga at 2.24 Å", "Bader_charge_in_r²SCAN_e": -1.3, "against": "the line of O in the perfect crystal", "shift_eV": {"r²SCAN": 1.84, "HSE06": 1.84, "PBEsol": 1.68}, "agreement_between_methods": "The three methods agree on the sign. They span 0.16 eV, or 9% of their mean size.", "parts_in_r²SCAN_eV": {"initial_state": 1.39, "screening": 0.45}, "alignment_and_images_included_in_r²SCAN_eV": -0.09, "reference_sites_in_r²SCAN": [{"neighbours": "3 Sn at 2.06 to 2.07 Å", "Bader_charge_e": -1.29}]}, {"line": "O 1s", "atom": "O7", "which": "of the O at and around the defect, the one with the largest negative initial-state shift, which is on or near a site of its own, 2.0 Å from the nearest part of the defect", "neighbours_in_r²SCAN": "1 Ga at 2.02 Å and 2 Sn at 2.05 to 2.06 Å", "Bader_charge_in_r²SCAN_e": -1.29, "against": "the line of O in the perfect crystal", "shift_eV": {"r²SCAN": -0.39, "HSE06": -0.4, "PBEsol": -0.34}, "agreement_between_methods": "The three methods agree on the sign. They span 0.06 eV, or 16% of their mean size.", "parts_in_r²SCAN_eV": {"initial_state": -0.35, "screening": -0.04}, "alignment_and_images_included_in_r²SCAN_eV": -0.09, "reference_sites_in_r²SCAN": [{"neighbours": "3 Sn at 2.06 to 2.07 Å", "Bader_charge_e": -1.29}]}], "structure_in_r²SCAN": {"shape": "One Ga lies on a 6-fold site of Sn, with 6 O at 1.89 to 2.24 Å and 1 H at 2.35 Å. One H lies between the sites, with 1 O at 0.98 Å. Those two atoms are 2.35 Å apart.", "largest_force_eV_per_Å": 0.02, "triplet_above_the_closed_shell_at_this_structure_and_k_point_eV": 2.61, "nearest_and_most_shifted_atoms": {"columns": "atom, x, y and z (Å from the defect's middle), Bader charge (e), and initial-state shift (eV; Ga 2p, O 1s and Sn 3d) from its own site in the perfect crystal, or for one of the defect's own atoms from its reference", "rows": ["Ga1 1.140 -0.292 0.000 +2.00 +0.56", "H2 -1.139 0.292 0.001 +0.65 –", "O3 -0.605 1.118 0.000 -1.30 +1.39", "O4 2.434 -1.665 0.000 -1.29 -0.24", "O5 1.856 0.730 -1.526 -1.29 -0.30", "O6 1.855 0.731 1.525 -1.29 -0.30", "O7 0.058 -1.084 -1.517 -1.29 -0.35", "O8 0.057 -1.084 1.516 -1.29 -0.35", "O9 -2.321 -1.551 0.000 -1.30 +0.08", "O10 -2.896 0.761 1.584 -1.30 +0.10", "O11 -2.896 0.761 -1.585 -1.30 +0.10", "Sn12 -1.471 2.249 1.638 +2.57 +0.28", "Sn13 -1.471 2.249 -1.639 +2.57 +0.28", "Sn14 -3.870 -0.183 0.000 +2.58 +0.09", "O15 -2.339 3.136 -0.001 -1.29 +0.25", "Sn16 0.942 -0.175 3.134 +2.57 -0.09"]}, "references": {"Ga_Sn(-1)": "One Ga lies on a 6-fold site of Sn, with 6 O at 2.01 Å."}, "primitive_cell_Å": ["0.0000 0.0000 3.2007", "4.7596 0.0000 0.0000", "0.0000 4.7596 0.0000"], "supercell_matrix": [[-2, 2, -1], [2, -1, -2], [-2, -2, 1]], "nearest_image_Å": 12.4}, "run_times": ["r²SCAN relaxation in VASP, with core levels and a triplet's single point, 2 runs (120 to 121 atoms): 623 to 677 s each on 16 vCPUs (AMD EPYC).", "r²SCAN relaxation of the perfect cell in VASP, with core levels (120 atoms): 289 s on 16 vCPUs (AMD EPYC).", "r²SCAN single point in VASP, and its Bader charges in critic2, 3 runs (120 to 121 atoms): 287 to 354 s each on 16 vCPUs (AMD EPYC, Intel Xeon).", "r²SCAN single points without a core hole and with each, in VASP, from a semilocal warm-up, 3 runs (120 to 121 atoms): 480 to 1,028 s each on 16 vCPUs (AMD EPYC).", "HSE06 single point without a core hole, in VASP, from a semilocal warm-up, 3 runs (120 to 121 atoms): 807 to 820 s each on 16 vCPUs (AMD EPYC, Intel Xeon).", "HSE06 single point with a core hole, in VASP, from a semilocal warm-up, 5 runs (120 to 121 atoms): 551 to 1,126 s each on 16 vCPUs (AMD EPYC, Intel Xeon).", "PBEsol single points without a core hole and with each, in VASP, from a semilocal warm-up, 3 runs (120 to 121 atoms): 224 to 429 s each on 16 vCPUs (AMD EPYC).", "PBEsol single point without a core hole, in VASP, from a semilocal warm-up (120 atoms): 115 s on 16 vCPUs (AMD EPYC)."]}